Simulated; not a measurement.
{"formula": "W2SeS3", "space_group": "P-6m2", "property": "vacancy", "of": {"defect": "S vacancy", "site": ["S", "2g", 0, 0, 0.307], "charge": 0}, "method": {"name": "r²SCAN+rVV10 supercell, relaxed in a fixed cell", "program": "dft", "known_error": "In 25 pure metals the vacancy's energy was 0.3 eV from the measured one on average and up to 1.1 eV off, and five vacancies other than O's in compounds with a gap were 0.2 to 1.1 eV too low; no alloy or metallic compound was checked, and of magnetic compounds only two oxides, whose O vacancies were 0.3 and 0.9 eV too high."}, "notes": ["It is in a supercell of 108 atoms that repeats every 9.6 Å.", "In the compound the chemical potential of S is at most its element's, and wherever it is lower, the vacancy costs less by as much.", "Only the neutral defect was calculated, though in a crystal with a gap a charged one may cost less.", "An element's sites are numbered in the order in which the structure lists them.", "The values leave out spin–orbit coupling.", "The remaining notes are on the crystal's structure and ground state.", "With spin–orbit coupling a gap in r²SCAN+rVV10 is usually too narrow, so it needn't be nearer the real one than the gap without."], "caution": "The crystal's structure or ground state is in some doubt; see the notes after the results.", "structure": {"cell": {"a": 3.2, "c": 25.322}, "sites": [["W", "1a", 0, 0, 0], ["W", "1b", 0, 0, 0.5], ["W", "2h", "1/3", "2/3", 0.2457], ["Se", "2h", "1/3", "2/3", 0.4328], ["S", "2g", 0, 0, 0.1844], ["S", "2g", 0, 0, 0.307], ["S", "2h", "1/3", "2/3", 0.0613]], "relaxed_in": "r²SCAN+rVV10", "starting_structure": "a calculated one from the Alexandria database"}, "values": {"formation_energy_with_its_atom_put_in_its_element_eV": 3.43, "the_same_with_no_atom_moved_eV": 3.62, "element_as": "orthorhombic S₈ (space group Fddd)", "change_of_net_moment_muB": 0.0}, "ground_state": {"method": "r²SCAN+rVV10", "program": "dft", "energy_above_hull_meV_per_atom": 10, "magnetic_order": "none"}, "notes_on_the_results": {"notes": ["Of the sites that DFT relaxed, the cheapest is S2.", "Relaxing moves the nearest atoms: 3 W by 0.04 Å inwards.", "The crystal's gap in r²SCAN+rVV10 is 1.07 eV, and the vacancy leaves 4.0 empty states in it, about 0.8 eV above the valence band. Its filled levels lie in the valence band or near it, so any electrons that it frees lie that low, which doesn't rule out a deep donor.", "A learned potential (PET-OMat) gave DFT its first guesses, and found no other low minimum by pushing the atoms around this vacancy. Also relaxed: S3, at the same energy (its largest move is W's 0.07 Å); S1, at the same energy (its largest move is W's 0.07 Å).", "The remaining notes are on the crystal's structure and ground state.", "The crystal's relaxation began in space group P3m1 with 12 atoms in the primitive cell, and ended within 0.03 Å of the higher symmetry of space group P-6m2.", "At its size, the gap in r²SCAN+rVV10 is typically 20 to 40% too narrow, by our tests, and can be under half the real one."]}, "run_times": {"this_property": ["The learned potential PET-OMat, relaxations of a supercell with a vacancy (107 atoms, 3 defect positions): 95 s on 16 vCPUs (AMD EPYC).", "r²SCAN+rVV10 relaxation in a fixed cell, 4 runs (4 k-points): from 33 s (108 atoms, 4 steps) to 63 s (107 atoms, 6 steps) on 16 vCPUs (AMD EPYC), summing to 3.1 min.", "r²SCAN+rVV10 single point, 12 runs (107 atoms): from 24 s (4 k-points) to 93 s (18 k-points) on 16 vCPUs (AMD EPYC), summing to 10 min.", "r²SCAN+rVV10 single point (12 atoms, 162 k-points): 12 s on 4 vCPUs (AMD EPYC).", "Together these used 4.0 vCPU-hours.", "Its runs, timed or not, include those on the perfect crystal, but not any shared ones behind its element's energy."]}}